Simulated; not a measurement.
{"title": "A matched pair for the selective deposition of Ru: Ru(EtCp)(NC₄H₄), with no inhibitor, on Ru(0001) and on SiO₂", "precursor": "Ru(EtCp)(NC₄H₄) [(ethylcyclopentadienyl)(pyrrolyl)ruthenium]", "co-reactant": "H₂ [hydrogen]", "series": ["Selective deposition: Ru(EtCp)(NC₄H₄) [(ethylcyclopentadienyl)(pyrrolyl)ruthenium], with no inhibitor, on two surfaces. The first is each member in turn, and the second is amorphous SiO₂ with 4.1 OH per nm²", "Selective deposition: each precursor, with no inhibitor, on two surfaces. The first is bare Ru(0001), and the second is amorphous SiO₂ with 4.1 OH per nm²", "Selective deposition: Ru(EtCp)(NC₄H₄) [(ethylcyclopentadienyl)(pyrrolyl)ruthenium], with no inhibitor, on two surfaces. The first is bare Ru(0001), and the second is each member in turn"], "method": "Plane-wave PAW DFT, on periodic slabs. Learned potentials quenched any glass and proposed the poses and paths, and r²SCAN+rVV10 refined the lowest, so it gives the structures, bond lengths and charges. The other functionals' energies are single points on those structures, with hybrids only where the slab has a gap. A lower pose or path may exist, and only a few sorts of first reaction were searched.", "known_errors": "Such calculations failed our test of whether they predict a measured selectivity. A kinetic rule, which we fixed beforehand, turned their energies into a call of growth on one surface, on the other, or with no selectivity. It was right for 22 of 50 published cases (44%), where always saying “no selectivity” is right for 25. Of the 25 selective cases it got 6 and had 3 backwards, and it called 9 of the other 25 selective. Where all the functionals agreed it was right for 19 of 38. On 24 further cases it got 11, as does that same guess. This tests the slabs, the energies and that rule together, and says nothing of any one energy's accuracy. The simpler comparisons of rates that are given here weren't tested themselves, and neither they nor the methods' agreement should be read as a forecast of whether or where a film grows. Each surface is one small, ideal patch, which is taken to stay as it is. A rate is that of the most reactive site that was found, however scarce, so a face with few such sites can seem as reactive as one with many. Steps, grain boundaries, dirt, later reactions, the precursor's decomposition in the gas and the growth of nuclei are left out, so a ratio of first steps' rates isn't a film's selectivity. This method's transition states missed our check against measurements: r²SCAN+rVV10 put 18 of 19, mostly of small molecules on silicon and metals, lower against the gas than experiments do, and was off by 0.38 eV on average (76% of their mean size, or 3.7 decades in a rate at 250 °C), and rev-vdW-DF2 by 0.30 eV (59%). A second check judged r²SCAN+rVV10's mean errors by pass marks that we fixed beforehand. Its measurements are mostly of small molecules, and its desorptions mostly of weakly bound ones, near 200 K. The 55 free-energy barriers to desorption from metals were 22% off, mostly too high, which passes, but is no better than guessing one value for all (rev-vdW-DF2 was 30% off, mostly too low, and misses). Without Au and Ag r²SCAN+rVV10's error is 32%, which would miss. The 31 on bare oxides and graphite were 18% off, which passes (rev-vdW-DF2 was 29% off, and misses). The 20 prefactors of desorption were 1.5 decades off, mostly too high, which only just passes, but is no better than guessing one value for all. The 16 free-energy barriers to a first reaction on metals were 26% off, mostly too low, which misses (rev-vdW-DF2 was 26% off, mostly too low, and misses). The 14 free-energy barriers to a layer's decomposition on metals were 51% off, mostly too high, which misses, and is no better than guessing one value for all (rev-vdW-DF2 was 50% off, and misses). The worst was four times too high, in a perfect layer that left its fragments no free site, and 3 more layers gave no value. The 10 chances that a precursor reacts at a collision were 4.2 decades off, too high in 8, which misses, and is no better than guessing one value for all (rev-vdW-DF2 was 4.0 decades off, too high in 8, and misses). About half of those references are our estimates from the dose that saturates a face, whereas the calculation is for its best site. The 12 chances that H₂ or CH₄ reacts at a collision with a metal were 1.6 decades off, too high in 12, which passes (rev-vdW-DF2 was 1.0 decades off, too high in 10, and passes). The 43 full layers' densities were 27% off, which misses. On metals the outcome was right for 42 of 43 molecules that react on heating, and 18 of 27 that leave whole, which misses. Another 5 of its slowest cases hadn't ended. No rate was checked for a precursor of Mo, Ru or Hf, on a native oxide, or for any precursor on a layer. The SiO₂ slab isn't in its lowest form. The values here count from the slab as it was prepared, unless they say otherwise.", "definitions": "Energies are electronic ones, in eV, with no zero-point term. A binding energy, a top and a reaction energy count from the surface and the molecule apart, and are negative where they lie lower. A reaction's top is its highest saddle, or what stands in for one, and its products may lie higher still. Its barrier is that top above the whole molecule's bound state, as it's given. No barrier was searched between that state and the gas or a path's start, so the desorption barrier is taken as the binding's size. A reaction's values are those of the site where its path was followed, and its product may lie lower at another. A table of the fastest reaction's rates takes each method's own fastest at each temperature. A star marks what is bound to the surface, and ·H a molecule or ligand that has taken up a hydrogen.", "rates": {"about": "Rates are by transition-state theory, from each named method's energies on r²SCAN+rVV10's structures, with a value for each temperature. The spread is the range of the methods' logarithms. rev-vdW-DF2 and optB88-vdW are close kin, so their agreement shows little. Gases are ideal, with their translation, rigid rotation, symmetry number and spin. Calculated vibrations are r²SCAN+rVV10's harmonic ones, of the whole molecule and of the surface's light atoms that it engages. A small imaginary one counts as real, and any under 50 cm⁻¹ is raised to that. Estimated vibrations come from a rule of ours, which turns a gas's rigid motions into soft vibrations and is fitted to calculated ones, so their prefactors are only typical ones. On 919 calculated states, most of them outside that fit, it misses the free energy's thermal part by 12% on average (about 13-fold in a rate at 280 °C), and by far more with bulky ligands, so it's shifted to match a like calculated state where there is one. Where H₂ meets a precursor's fragment, the estimate for a top or an added product is instead the median of the like calculated ones, which misses those by 7% on average. Every site is taken to cover 0.2 nm², to match the calculated one, to ignore its neighbours and to trap each molecule that strikes it while it's empty. Desorption follows from that by detailed balance. “At once” marks a constant over kT/h, about 10¹³ s⁻¹, where this theory fails and no spread is given. A reaction's rate is how fast an unreacted site is converted for good, if that were its only reaction. A product can fall back until its by-product leaves, or until a further step uses it up, which is assumed to take a second. Only the time that a site spends unreacted is counted, so a rate can exceed that step's. An H atom that splits off an arriving molecule on a metal is assumed not to return. The rate includes the wait for a molecule, so it can't exceed the collisions, and methods that all reach that limit may still differ on the barrier. Tunnelling, other conformers and a weakly bound molecule's free gliding are left out, so the spread isn't the whole error. These are single steps on an ideal face, and not rates of growth.", "celsius": [150, 250, 350], "pressures_Pa": {"precursor": 10, "co-reactant": 100}}, "surfaces": {"Ru(0001)": {"is": "bare Ru(0001)", "work_function_eV": {"r²SCAN+rVV10": 5.15}}, "SiO₂": {"is": "amorphous SiO₂ with 4.1 OH per nm²", "note": "This is one patch of 1.5 nm² of one glass, whose sites differ from each other and from other patches'. It has strained small rings, and hollows about 5 Å deep.", "slab's_band_edges_from_the_vacuum_eV": {"r²SCAN+rVV10": {"highest_filled": -8.15, "lowest_empty": -1.93}, "HSE06-D3(BJ)": {"highest_filled": -9.09, "lowest_empty": -1.75}}}}, "precursor_on_the_clean_surfaces": {"Ru(0001)": {"cell": "1.01 nm², 64 atoms before the gas, 3×3 k-points and 510 eV", "doubts": ["Some of these results are doubtful; see the notes after them."], "whole_molecule": {"held_by": "3 bonds between its Ru and the face's Ru, 1 bond between its N and the face's Ru and 4 bonds between its C and the face's Ru", "shortest_distances_Å": {"its Ru to the face's Ru": 2.59, "its N to the face's Ru": 2.06, "its C to the face's Ru": 2.23}, "its_most_stretched_bond": "Ru–C, by 99%", "bader_charge_of_the_bound_molecule_e": -0.42, "binding_energy_eV": {"r²SCAN+rVV10": -4.36, "rev-vdW-DF2": -3.93, "optB88-vdW": -3.88, "spread": "0.48 eV (11%)"}, "vibrations": "calculated", "desorption": {"log10_prefactor_per_second_at_250_C": 18.6, "log10_rate_constant_per_second": {"r²SCAN+rVV10": [-33.1, -23.2, -16.5], "rev-vdW-DF2": [-28.1, -19.1, -13.1], "optB88-vdW": [-27.4, -18.6, -12.6], "spread": [5.7, 4.6, 3.9]}}}, "fastest_reaction_by_r²SCAN+rVV10_at_250_C": {"equation": "Ru(EtCp)(NC₄H₄) → C₁₁H₁₂NRu* + H*, by C–H scission", "doubts": ["Some of these results are doubtful; see the notes after them."], "sort": "scission of one of its C–H bonds", "lengths_at_its_top_Å": {"C–H, parting": 1.48}, "bader_charge_of_the_gas's_atoms_at_its_end_e": -0.92, "reaction_energy_eV": {"r²SCAN+rVV10": -4.1, "rev-vdW-DF2": -3.65, "optB88-vdW": -3.49, "spread": "0.61 eV (15%)"}, "vibrations": "calculated and estimated", "log10_prefactor_per_second_at_250_C": 13.3, "notes_on_the_results": {"doubts": ["By r²SCAN+rVV10 at 250 °C its H could return within a second, so its rate holds only if that H is carried off.", "On its path the molecule comes near its periodic image, so the values include that contact."]}}, "other_reactions": [{"equation": "Ru(EtCp)(NC₄H₄) → Ru(EtCp)* + NC₄H₄*", "doubts": ["Some of these results are doubtful; see the notes after them."], "r²SCAN+rVV10": {"reaction_energy_eV": -3.98}, "notes_on_the_results": {"doubts": ["At 250 °C its product mostly falls back.", "One of its bonds parts where no saddle was located, so its saddle is that of another stage.", "On its path the molecule comes near its periodic image, so the values include that contact."]}}], "notes_on_the_results": {"doubts": ["The bound molecule comes within 2.4 Å of its periodic image, so its energy includes that contact.", "The bound molecule has a bond far longer than in the gas (Ru–C, by 99%), so it's only loosely called whole. Its binding, and the barriers that count from it, are those of a molecule that has already opened or partly come apart."]}}, "SiO₂": {"cell": "1.45 nm², 101 atoms before the gas, 1×1 k-points and 540 eV", "whole_molecule": {"held_by": "2 hydrogen bonds between its N and the face's H", "shortest_distances_Å": {"its N to the face's H": 1.61}, "bader_charge_of_the_bound_molecule_e": 0.1, "binding_energy_eV": {"r²SCAN+rVV10": -1.49, "rev-vdW-DF2": -1.44, "optB88-vdW": -1.76, "HSE06-D3(BJ)": -1.63, "ωB97M-V": -1.49, "spread": "0.32 eV (21%)"}, "vibrations": "calculated", "desorption": {"log10_prefactor_per_second_at_250_C": 18.8, "log10_rate_constant_per_second": {"r²SCAN+rVV10": [2.0, 5.2, 7.4], "rev-vdW-DF2": [2.6, 5.7, 7.8], "optB88-vdW": [-1.1, 2.7, 5.3], "HSE06-D3(BJ)": [0.4, 3.9, 6.3], "ωB97M-V": [2.0, 5.3, 7.4], "spread": [3.7, 3.0, 2.5]}}}, "fastest_reaction_by_r²SCAN+rVV10_at_250_C": {"equation": "O–H* + Ru(EtCp)(NC₄H₄) → O–Ru(EtCp)* + pyrrole", "doubts": ["Its rate, and any one energy for its whole equation, let the by-product leave as the product takes its settled form, which has more bonds to the face. No barrier to that was searched for, so the rate is an upper limit."], "sort": "exchange of its NC₄H₄ with the face's O–H", "lengths_at_its_top_Å": {"O–H, parting": 1.65, "H–N, forming": 1.05, "Ru–O, forming": 2.64}, "reaction_energy_with_the_by_product_in_the_gas_eV": {"r²SCAN+rVV10": 0.42, "rev-vdW-DF2": 0.45, "optB88-vdW": 0.11, "HSE06-D3(BJ)": 0.37, "ωB97M-V": 0.42, "spread": "0.34 eV (81%)"}, "vibrations": "calculated", "log10_prefactor_per_second_at_250_C": 12.6, "notes_on_the_results": {"doubts": ["A path with a saddle 0.73 eV lower was passed over, for its poorer product or its other stages."]}}, "other_reactions": [{"equation": "O–H* + Ru(EtCp)(NC₄H₄) → O–Ru(NC₄H₄)* + EtCpH", "doubts": ["Its rate, and any one energy for its whole equation, let the by-product leave as the product takes its settled form, which has more bonds to the face. No barrier to that was searched for, so the rate is an upper limit.", "Some of these results are doubtful; see the notes after them."], "r²SCAN+rVV10": {"reaction_energy_with_the_by_product_in_the_gas_eV": 1.74}, "notes_on_the_results": {"doubts": ["Another proposed path, which might be lower, came to nothing in DFT."]}}]}}, "co_reactant_on_the_clean_surface": {"Ru(0001)": {"cell": "1.01 nm², 64 atoms before the gas, 3×3 k-points and 510 eV", "doubts": ["Some of these results are doubtful; see the notes after them."], "whole_molecule": {"held_by": "2 bonds between its H and the face's Ru", "shortest_distances_Å": {"its H to the face's Ru": 1.7}, "its_most_stretched_bond": "H–H, by 28%", "bader_charge_of_the_bound_molecule_e": -0.07, "binding_energy_eV": {"r²SCAN+rVV10": -0.68, "rev-vdW-DF2": -0.51, "optB88-vdW": -0.43, "spread": "0.25 eV (37%)"}, "vibrations": "calculated", "desorption": {"log10_prefactor_per_second_at_250_C": 14.7, "log10_rate_constant_per_second": {"r²SCAN+rVV10": [7.1, 8.5, 9.5], "rev-vdW-DF2": [9.1, 10.2, 10.9], "optB88-vdW": [10.1, 11.0, 11.6], "spread": [3.0, 2.5, 2.1]}}}, "fastest_reaction_by_r²SCAN+rVV10_at_250_C": {"equation": "H₂ → H* + H*", "doubts": ["Some of these results are doubtful; see the notes after them."], "sort": "scission of its H–H bond", "lengths_at_its_top_Å": {"H–H, parting": 1.17}, "bader_charge_of_the_gas's_atoms_at_its_end_e": -0.56, "barrier_eV": {"r²SCAN+rVV10": 0.02, "rev-vdW-DF2": 0.03, "optB88-vdW": 0.04, "spread": "0.02 eV"}, "top_eV": {"r²SCAN+rVV10": -0.66, "rev-vdW-DF2": -0.48, "optB88-vdW": -0.38, "spread": "0.28 eV (42%)"}, "reaction_energy_eV": {"r²SCAN+rVV10": -1.38, "rev-vdW-DF2": -1.17, "optB88-vdW": -1.04, "spread": "0.34 eV (25%)"}, "vibrations": "calculated", "notes_on_the_results": {"doubts": ["By r²SCAN+rVV10 at 250 °C its H could return within a second, so its rate holds only if that H is carried off."]}}, "log10_rate_of_the_fastest_reaction_per_site_per_second": {"r²SCAN+rVV10": [6.3, 6.2, 6.2], "rev-vdW-DF2": [6.3, 6.2, 6.2], "optB88-vdW": [6.3, 6.2, 6.2], "spread": [0.0, 0.0, 0.0]}, "notes_on_the_results": {"doubts": ["The bound molecule has a bond far longer than in the gas (H–H, by 28%), so it's only loosely called whole."]}}}, "comparison": {"about": "These are calculated steps on ideal slabs, and no forecast of whether or where a film grows, even where the methods agree. A rule that we built on such steps called 22 of 50 published cases of selective deposition rightly (44%), where always saying “no selectivity” gets 25. What follows comes from the same states as the rates above. The precursor's uptake is how often an empty site gains it for at least a second. Where the bound molecule stays that long, every collision is assumed to count, less any that a calculated saddle before that state turns back. Otherwise it's the collisions times the chance of its likeliest reaction that leaves its central atom there. It has a range where a product can fall back or carry that atom off, or where the whole molecule, if it ignored its neighbours, would fill most sites but leaves within a second, as the further step that uses that state up takes a second or no time. Where r²SCAN+rVV10 has a by-product leave within that second, its calculated exit is the further step, and gives no range.", "log10_of_the_precursor's_uptake_on_Ru(0001)_over_that_on_SiO₂": {"r²SCAN+rVV10": ["0.0 to 5.6", 4.6, 4.0], "rev-vdW-DF2": ["0.0 to 5.9", 4.8, 4.2], "optB88-vdW": [0.0, "0.0 to 1.6", 1.5], "spread": [5.9, 4.8, 2.7]}, "at_250_C": "By r²SCAN+rVV10, on Ru(0001) the precursor binds by 4.4 eV and stays, and is assumed to be taken up at every collision, which is an upper limit, as any barrier on its way in is left out. On Ru(0001) its bound state already has a bond far longer than in the gas, and so is partly reacted. On SiO₂ the precursor is taken up by reacting (O–H* + Ru(EtCp)(NC₄H₄) → O–Ru(EtCp)* + pyrrole), at about 10^0 s⁻¹. On SiO₂ part of that reaction's way has no calculated top, so the rate may be too high. On SiO₂ that reaction may have an easier way than the one that is given, so the rate may be too low. Its calculated uptake is at least tenfold faster on Ru(0001) by r²SCAN+rVV10 and rev-vdW-DF2, but left undecided between the two by optB88-vdW. It's over 1 s⁻¹ on both by optB88-vdW."}}